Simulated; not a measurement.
{"formula": "V4O5(AsO4)2", "space_group": "P1", "property": "relaxed structure and formation energy", "method": {"name": "r²SCAN", "program": "dft", "known_error": "On oxides and halides in our tests, it missed measured formation enthalpies by 0.07 eV per atom and volumes by 1% on average. Its competing phases and elements may have used any of our builds. Put on one zero, their energies agreed within 0.13 meV per atom in nine of ten, but about one magnetic run in fifty ended in another state."}, "notes": ["A learned potential took the relaxation's first steps, and DFT finished it. No distortion of lower symmetry was looked for, except any that an order of spins or orbitals brings, so the crystal may be unstable against one.", "The hull is built from a list of measured and predicted phases of these elements, in the same method. Most of those were relaxed by a learned potential and then loosely by DFT, which in a few left the potential's cell as it was.", "In our tests the cohesive energies of 22 transition metals missed by 0.4 eV per atom on average, and a compound carries its elements' errors in proportion.", "A label such as V1 counts that element's sites, in the structure's order.", "The formation energy is relative to bcc V, black As (not its usual form) and O₂ molecules.", "Our list of phases has no other structure of this formula, so none was compared.", "Its gap is called direct or indirect in the zone of the magnetic cell, which is twice as large as the crystal's primitive cell and folds its bands.", "r²SCAN can choose the wrong magnetic order, or give one to a crystal that really has none."], "caution": "Some of these results are doubtful; see the notes after them.", "structure": {"cell": {"a": 4.938, "b": 4.955, "c": 8.803, "alpha": 79.54, "beta": 89.58, "gamma": 80.66}, "sites": [["V", "1a", 0, 0, 0], ["V", "1a", 0.1971, 0.1664, 0.3865], ["V", "1a", 0.4942, 0.2846, 0.7416], ["V", "1a", 0.7703, 0.8267, 0.3251], ["As", "1a", 0.5175, 0.4963, 0.0959], ["As", "1a", 0.952, 0.7339, 0.685], ["O", "1a", 0.0302, 0.039, 0.2126], ["O", "1a", 0.1922, 0.619, 0.0416], ["O", "1a", 0.2384, 0.1371, 0.895], ["O", "1a", 0.2866, 0.6481, 0.7305], ["O", "1a", 0.3799, 0.2028, 0.5835], ["O", "1a", 0.4669, 0.8062, 0.4063], ["O", "1a", 0.5186, 0.266, 0.2646], ["O", "1a", 0.6775, 0.7675, 0.1193], ["O", "1a", 0.6867, 0.326, 0.9636], ["O", "1a", 0.7923, 0.9296, 0.8109], ["O", "1a", 0.8051, 0.4628, 0.6663], ["O", "1a", 0.9364, 0.9455, 0.5045], ["O", "1a", 0.9975, 0.4849, 0.3652]], "relaxed_in": "r²SCAN", "before_relaxation": {"source": "a calculated one from the Materials Project", "space_group": "P1", "cell": {"a": 4.948, "b": 4.96, "c": 8.813, "alpha": 79.53, "beta": 89.65, "gamma": 80.65}, "sites": [["V", "1a", 0, 0, 0], ["V", "1a", 0.2046, 0.1647, 0.3885], ["V", "1a", 0.4959, 0.2863, 0.7432], ["V", "1a", 0.7753, 0.8262, 0.3245], ["As", "1a", 0.5192, 0.4978, 0.0954], ["As", "1a", 0.9535, 0.7354, 0.6847], ["O", "1a", 0.032, 0.038, 0.213], ["O", "1a", 0.1922, 0.6195, 0.0412], ["O", "1a", 0.2407, 0.1391, 0.8943], ["O", "1a", 0.2896, 0.651, 0.7306], ["O", "1a", 0.3809, 0.2041, 0.5828], ["O", "1a", 0.4675, 0.8074, 0.4065], ["O", "1a", 0.5229, 0.267, 0.2645], ["O", "1a", 0.6791, 0.7707, 0.1179], ["O", "1a", 0.6881, 0.3281, 0.9621], ["O", "1a", 0.793, 0.931, 0.8113], ["O", "1a", 0.8072, 0.4627, 0.6658], ["O", "1a", 0.9377, 0.9481, 0.5039], ["O", "1a", 0.9998, 0.4871, 0.3646]]}}, "values": {"formation_energy_eV_per_atom": -2.135, "energy_above_hull_meV_per_atom": 24, "cohesive_energy_eV_per_atom": 5.36, "band_gap_eV": 0.77, "gap_is_direct": false, "least_direct_gap_eV": 0.83, "density_g_per_cm3": 4.46, "volume_Å3_per_atom": 11.0, "magnetic_order": "antiferromagnetic", "kind_of_order_is_decided_in_this_method": false, "net_moment_μB_per_formula_unit": 0.0, "dimensions_of_bonding": 3, "is_polar": true, "nearest_neighbours_Å": {"V–O": 1.65, "As–O": 1.66}, "neighbours": {"V1 and V3": "6 O (1 at 1.65 and 5 at 1.91 to 2.26 Å) [VO₆ octahedron, uneven bonds, angles 72 to 111°]", "V2": "6 O (1 at 1.70 and 5 at 1.99 to 2.03 Å) [VO₆ octahedron, uneven bonds, angles 75 to 100°]", "V4": "6 O (5 at 1.66 to 2.01 and 1 at 2.30 Å) [VO₆ octahedron, uneven bonds, angles 74 to 111°]", "As1 and As2": "4 O at 1.66 to 1.73 Å [AsO₄ tetrahedron, angles 105 to 114°]", "O1": "3 V (1 at 1.92, 1 at 1.94 and 1 at 1.99 Å)", "O2, O4 and O11": "1 As at 1.66 to 1.67 Å and 1 V at 1.91 to 1.95 Å (As–O–V 125 to 140°)", "O3 and O5": "2 V (1 at 1.65 and 1 at 1.97 to 2.01 Å) (170 to 171° apart)", "O6": "2 V at 1.66 and 2.03 Å (117° apart)", "O7 and O8": "1 As at 1.70 to 1.71 Å and 2 V (1 at 1.96 to 1.99 and 1 at 2.26 to 2.30 Å)", "O9, O10 and O12": "1 As at 1.70 to 1.73 Å and 2 V at 1.99 to 2.24 Å", "O13": "2 V at 1.70 and 1.85 Å (175° apart)"}, "shortest_distances_of_other_pairs_Å": {"V–V": 3.01}, "lowest_mixture_of_other_formulas": [{"formula": "V2O5", "space_group": "P4/n", "share_of_atoms": 0.737, "formation_energy_eV_per_atom": -2.478, "structure_is_from": "our own calculations"}, {"formula": "As2O3", "space_group": "P2_1/c", "share_of_atoms": 0.263, "formation_energy_eV_per_atom": -1.265, "structure_is_from": "the Materials Project"}], "energy_above_that_mixture_meV_per_atom": 24}, "notes_on_the_results": {"notes": ["Through its 6 O, each V shares edges with 1 to 3 V, and corners with 1 to 3 V (V–O–V 154 to 175°) and 2 to 4 As. Through its 4 O, As1 shares corners with 7 V. Through its 4 O, As2 shares corners with 6 V.", "The V₂O₅ in the mixture lies 12 meV per atom below a measured form, which is in space group Pmmn (COD 2020756).", "The relaxed crystal is itself among the listed phases, one from the Materials Project, and the Materials Project or the COD lists a sample in its space group.", "The magnetic order is undecided, since the lowest states are too close to rank with confidence.", "The gap depends on the order: in r²SCAN and on the same k-points, another state, with a net moment of 4.0 μB per formula unit, has a gap that is 0.09 eV narrower.", "Without a U, the gap in r²SCAN of a compound with moments on an open d shell can be several times too narrow."]}, "run_times": {"relaxation_and_ground_state": ["The learned potential PET-OMat, first guess at the structure, which DFT may not use (19 atoms): 12 s on 4 vCPUs (AMD EPYC).", "r²SCAN single point, 45 runs: from 13 s (19 atoms, 50 k-points, spin-polarised) to 87 s (38 atoms, 128 k-points, spin-polarised) on 16 vCPUs (AMD EPYC), summing to 20 min.", "r²SCAN relaxation, 7 runs (spin-polarised): from 41 s (19 atoms, 96 k-points, 7 steps) to 2.6 min (38 atoms, 128 k-points, 7 steps) on 16 vCPUs (AMD EPYC), summing to 9.9 min.", "r²SCAN single point with band energies, 2 runs (38 atoms, 128 k-points, spin-polarised): 99 s (bands at 30 k-points) and 3.2 min (bands at 184 k-points) on 16 vCPUs (AMD EPYC).", "Together these used 9.2 vCPU-hours."]}}